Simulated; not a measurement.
{"formula": "Sr2PaScSb4", "space_group": "P2/m", "property": "refractive index and optical absorption", "method": {"name": "r²SCAN with spin–orbit coupling, by independent particles, with the shift that would give HSE06's gap without the coupling, and without excitons, local fields or phonons", "program": "dft", "known_error": "In our tests it missed 15 measured gaps of compounds of Tl, Pb or Bi by 0.4 eV on average, mostly too low, and eight refractive indices were 4% too high."}, "notes": ["Each transition is smeared by 0.1 eV, which limits how well an onset is placed.", "r²SCAN misplaces the f levels of Pa, so the transitions from or to them are unreliable.", "The remaining notes are on the crystal's structure and ground state.", "Few compounds of Pa have been made, so a missing competing phase is likelier than usual.", "The ground state's two gaps alone don't show whether spin–orbit coupling has inverted the bands.", "With spin–orbit coupling a gap in r²SCAN+rVV10 is usually too narrow, unless the bands are inverted, so it needn't be nearer the real one than the gap without."], "caution": "The crystal's structure or ground state is in some doubt; see the notes after the results.", "values": {"refractive_index_at_long_wavelengths": 4.05, "electronic_permittivity": 16.4, "refractive_index_at_589_nm": 3.26, "refractive_index_at_589_nm_by_polarisation": {"at 4° from a": 3.19, "along b": 3.5, "nearly perpendicular to the ab plane": 3.15}, "birefringence_at_long_wavelengths": 0.504, "birefringence_at_589_nm": 0.351, "abbe_number": null, "onset_of_direct_absorption_at_1_per_μm_eV": 0.67, "onset_above_band_gap_eV": 0.35, "onset_of_direct_absorption_at_10_per_μm_eV": 1.1, "direct_absorption_at_589_nm_per_μm": 45, "efficiency_of_an_ideal_solar_cell_0.5_μm_thick_by_direct_absorption_percent": 5.3}, "structure": {"cell": {"a": 7.614, "b": 4.474, "c": 7.934, "beta": 108.94}, "sites": [["Sr", "1a", 0, 0, 0], ["Sr", "1e", 0.5, 0.5, 0], ["Pa", "1f", 0, 0.5, 0.5], ["Sc", "1g", 0.5, 0, 0.5], ["Sb", "2m", 0.2436, 0, 0.7187], ["Sb", "2n", 0.264, 0.5, 0.2853]], "relaxed_in": "r²SCAN+rVV10", "starting_structure": "a calculated one from the Alexandria database"}, "ground_state": {"method": "r²SCAN+rVV10", "program": "dft", "energy_above_hull_meV_per_atom": 21, "magnetic_order": "none"}, "notes_on_the_results": {"notes": ["Every transition is moved up by 0.01 eV, which without the coupling would make the least direct gap 0.45 eV, as in HSE06. The coupling narrows r²SCAN's least direct gap by 0.13 eV, to 0.30 eV, which the shift makes 0.32 eV. It narrows r²SCAN's band gap by 0.13 eV, and the same change turns the 0.45 eV in HSE06 into 0.32 eV.", "Direct absorption that is under 1 per μm, but can still matter in a thick piece, begins at the least direct gap of 0.32 eV.", "Some polarisation reaches 1 per μm at 0.47 eV, and at 0.77 eV all of them do, a spread of 0.29 eV. The first polarisation lies at 54° from a and the last at 7° from c, 62° apart.", "Up to 7 eV, the mean ε₂, smoothed by 0.1 eV, has a peak of 15 at 1.4 eV.", "Light of 589 nm lies above the direct gap, so the index there is the real part of a complex one, which we haven't tested and which can change fast with the wavelength. The mean index doesn't rise from 656 nm to 486, where it is 3.62 and 2.68, so it has no Abbe number.", "Sunlight (AM1.5G) offers 68.7 mA/cm² above the band gap of 0.32 eV, of which a film 500 nm thick on a mirror, with no reflection at its front, absorbs 62.6. With only the radiative loss of a perfect absorber with that gap, a film's efficiency would be 5.3%.", "Without the coupling, by the same functional and shift, absorption would reach 1 per μm at 0.78 eV, which is 0.33 eV above its band gap of 0.45 eV; the spread between polarisations would be 0.41 eV; at 589 nm the absorption would be 45 per μm and the index 3.31; a film's efficiency would be 10.8%.", "The remaining notes are on the crystal's structure and ground state.", "In r²SCAN+rVV10, a gap as narrow as this crystal's is often half the real one, or less."]}, "run_times": {"this_property": ["r²SCAN single point, 2 runs (8 atoms): 9 s (36 k-points) and 25 s (144 k-points) on 4 vCPUs (Intel Xeon).", "r²SCAN single point with band energies (8 atoms, 100 k-points, bands at 162 k-points): 11 s on 16 vCPUs (Intel Xeon).", "r²SCAN single point with band energies (8 atoms, 100 k-points, bands at 37 k-points): 24 s on 4 vCPUs (Intel Xeon).", "HSE06 single point with band energies (8 atoms, 54 k-points, bands at 8 k-points): 4.3 min on 16 vCPUs (Intel Xeon).", "r²SCAN+SOC single point with band energies (8 atoms, 54 k-points, with a search for the band edges over many further k-points): 18 s on 16 vCPUs (Intel Xeon).", "r²SCAN+SOC ground state and band symmetries (8 atoms, 96 k-points): 34 s on 16 vCPUs (AMD EPYC).", "r²SCAN+SOC single point with independent-particle optics (8 atoms, 180 k-points, 1,440-point k-mesh for the optics, 144 empty bands): 11 min on 32 vCPUs (AMD EPYC).", "r²SCAN single point with independent-particle optics (8 atoms, 180 k-points, 1,440-point k-mesh for the optics, 124 bands): 44 s on 16 vCPUs (Intel Xeon).", "r²SCAN single point with independent-particle optics (8 atoms, 140 k-points, 70-point k-mesh for the optics, 124 bands, k·p interpolation between the k-points): 98 s on 4 vCPUs (Intel Xeon).", "Together these used 7.6 vCPU-hours."]}}